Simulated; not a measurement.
{"subject": "Diffusion of one Ti adatom on Cu(110) under 1.5% of biaxial tension", "series": ["Adatoms on Cu(110) under 1.5% of biaxial tension, in which the adatom changes", "Ti adatoms on Cu(110), under strain, in which the biaxial strain changes"], "substrate": "The cell has Cu₈₄ and one adatom, in 10.22 × 10.84 Å at 90°, and is 23.1 Å high. It was cut from the fcc crystal (a = 3.561 Å in r²SCAN+rVV10), with close-packed rows along x, and its lowest 36 atoms are held. The clean slab was relaxed in each semilocal method, also from one random shake, which found nothing lower by over 0.02 eV. No other reconstruction was tried, whatever the real face does.", "method": {"r²SCAN+rVV10": "Plane-wave PAW in the DFT code, with a cutoff of 450 eV (the middle of a smooth one), 3 × 3 k-points centred on Γ, Gaussian smearing of 0.15 eV extrapolated to zero, and a dipole correction. Spin is collinear, with a free moment. Each site and saddle is converged to 0.03 eV/Å on DFT's own forces, and each saddle's DFT curvature along its path is negative or nearly zero, unless a doubt says otherwise. Forces had an SCF tolerance of 1e-6 eV an atom, which is looser than the default. Each energy had the default, and the program's search for lower electronic states.", "PBEsol": "Converged in the same way at its own lattice constant (+0.1%), with a cutoff of 420 eV. r²SCAN+rVV10's points didn't give its barriers, so it had a search of its own, from those paths.", "RPBE": "Converged in the same way at its own lattice constant (+3.2%), with a cutoff of 420 eV. r²SCAN+rVV10's points didn't give its barriers, so it had a search of its own, from those paths.", "search": "The learned potential PET-MAD-S v1.6.0 and then PET-OMat-S v1.0.0, corrected to this case's 28 r²SCAN+rVV10 points, proposed the structures. From 7 unlike places it found 1 site and traced 2 paths between sites, and 3 exchanges with one surface atom, of which DFT followed the lowest if it came within about 0.6 eV of the hops. Every energy here is DFT's, but which sites a saddle joins, and the stability of each point in other directions, rest on that corrected potential.", "left_out": "The energies have no zero-point or thermal part, and no spin–orbit coupling. The cell is neutral, and the surface has no defects but those named."}, "known_errors": ["No measurement on a strained, capped, alloyed or partly covered metal was compared. Against 87 measured barriers on flat faces, mostly of metals, r²SCAN+rVV10's median error is 26% (0.08 eV), more often too high than too low, which misses our mark of 20%. Between cases that share an adatom or a substrate and differ by over 0.1 eV, it has the right order in 169 of 186 pairs, with a mean error of 47% of the mean difference. The measurements have errors too, and those of different laboratories sometimes differ severalfold. On the 67 that all three have, the median errors are 25% in r²SCAN+rVV10, 26% in PBEsol and 19% in RPBE.", "Against 26 measured adsorption energies of metal atoms, nearly all on metals, r²SCAN+rVV10's median error is 26% (0.53 eV; always guessing the measured median gives 15%), and it binds too strongly in 21. That misses our mark of 10%.", "A harder search from other starts, begun on another potential, was made for 24 random cases of this sort. It changed none of 31 barriers by over 0.03 eV, and 2 more had a value in only one of the searches. Rearranged structures are only met by chance, and it met one over 0.1 eV below the usual search's lowest in 1 of those cases. In one its lowest site was 1.6 eV (20%) higher.", "In 15 random cases on flat metals, two more layers with a finer k-mesh and more vacuum changed barriers by a mean of 0.01 eV (2% of their mean size) and at most 0.03 eV, and adsorption energies by a mean of 0.04 eV (1% or less of their mean size) and at most 0.14 eV. In 1 case the larger cell gave no barrier. In one more the two cells' lowest sites were unlike structures, 2.8 eV apart.", "In 11 random cases on flat metals, a wider cell changed barriers by a mean of 0.01 eV (3% of their mean size) and at most 0.07 eV, and adsorption energies by a mean of 0.04 eV (1% of their mean size) and at most 0.11 eV. In one more the two cells' lowest sites were unlike structures, 1.1 eV apart."], "meanings": "An adsorption energy is from the clean slab and the free atom, and is negative where the atom binds. A barrier for hopping is the highest saddle on the lowest route that was found from the adatom's lowest site to a copy of it, less that site's energy. A structure counts as rearranged, and not as a site, if an atom of the slab has left its place, or if the adatom lies over 2 Å below where it would touch the slab from above (by covalent radii). In an exchange the adatom takes a surface atom's place, and that atom becomes the adatom. Its barrier also counts from the lowest site.", "doubts": ["Some of these results are doubtful; see the notes after them."], "energies_eV": {"barrier for hopping, in the easiest direction": {"r²SCAN+rVV10": 0.213, "PBEsol": 0.127, "RPBE": 0.174}, "barrier for hopping, in any other direction": {"r²SCAN+rVV10": 1.492, "PBEsol": 1.627, "RPBE": 1.429}, "barrier for exchange with a surface atom": {"r²SCAN+rVV10": 0.315, "PBEsol": 0.171, "RPBE": 0.19}, "adsorption energy": {"r²SCAN+rVV10": -4.036, "PBEsol": -4.674, "RPBE": -3.628}, "adsorption energy in the rearranged structure": {"r²SCAN+rVV10": -4.312}}, "agreement_between_methods": ["The barrier for hopping spans 0.086 eV among these 3 methods, or 50% of their mean size.", "The adsorption energy spans 1.046 eV among these 3 methods, or 25% of their mean size.", "Of the easiest hop and exchange, the easiest hop is lower in r²SCAN+rVV10 and PBEsol, while the two lie within 0.02 eV in RPBE.", "They agree on the sign of each energy that more than one of them gives."], "rates_per_second": {"about": "At 25, 100, 250 and 400 °C, for crossing one copy of that saddle from the site that its barrier counts from, by transition-state theory with no tunnelling or recrossing. Every method takes r²SCAN+rVV10's prefactors, which treat the adatom alone, on a held slab, as a quantum harmonic oscillator. The prefactors haven't been checked against measurements, and an error of 0.1 eV in a barrier changes a rate 49-fold at 25 °C and 5.6-fold at 400 °C.", "hopping, in the easiest direction": {"prefactor": "2.6e12, 2.6e12, 2.6e12, 2.6e12 (from vibrations of 2.9, 4.9 and 6.0 THz at the site, and 5.7 and 5.8 THz across the saddle)", "note": "The barrier is under 3 kT from 250 °C in PBEsol, and from 400 °C in RPBE. The motion is then no longer by separate hops, and the rate is only a scale.", "r²SCAN+rVV10": "6.4e8, 3.4e9, 2.3e10, 6.5e10", "PBEsol": "1.8e10, 4.9e10, 1.5e11, 2.9e11", "RPBE": "2.9e9, 1.1e10, 5.4e10, 1.3e11", "fastest_over_slowest": "28, 15, 6.7, 4.4"}, "hopping, in any other direction": {"prefactor": "4.1e12, 4.1e12, 4.1e12, 4.1e12 (from vibrations of 2.9, 4.9 and 6.0 THz at the site, and 3.7 and 5.6 THz across the saddle)", "r²SCAN+rVV10": "2.5e-13, 2.9e-8, 1.7e-2, 2.7e1", "PBEsol": "1.3e-15, 4.4e-10, 8.6e-4, 2.7e0", "RPBE": "2.9e-12, 2.1e-7, 7.0e-2, 8.1e1", "fastest_over_slowest": "2.2e3, 4.7e2, 81, 30"}, "exchange with a surface atom": {"prefactor": "2.6e12, 2.6e12, 2.6e12, 2.6e12 (assumed to be that for hopping in the easiest direction, so these rates may be tenfold off or more)", "note": "The barrier is under 3 kT from 400 °C in PBEsol. The motion is then no longer by separate hops, and the rate is only a scale.", "r²SCAN+rVV10": "1.2e7, 1.4e8, 2.4e9, 1.1e10", "PBEsol": "3.3e9, 1.3e10, 5.8e10, 1.3e11", "RPBE": "1.6e9, 7.0e9, 3.8e10, 9.7e10", "fastest_over_slowest": "2.7e2, 88, 24, 12"}}, "routes_in_r²SCAN+rVV10": {"barrier for hopping, in the easiest direction": "The route runs along the close-packed rows. On the corrected potential the route has 1 move, of 2.6 Å, and advances by (2.6, 0.0) Å.", "barrier for hopping, in any other direction": "The route runs across the close-packed rows. On the corrected potential the route has 1 move, of 3.6 Å, and advances by (0.0, -3.6) Å.", "barrier for exchange with a surface atom": "On the corrected potential the Cu atom that is pushed out ends 4.6 Å from where the adatom was, across the close-packed rows."}, "sites_and_saddles_in_r²SCAN+rVV10": {"lowest site": {"place": "a hollow of the trough", "nearest_neighbours_A": "1 Cu at 2.47, 4 Cu at 2.59", "height_over_the_clean_slab's_outermost_atom_A": 1.27, "most_displaced_atom_of_the_slab": "Cu, by 0.09 Å", "adatom's_Bader_charge_e": 1.05, "adatom's_Hirshfeld_moment_muB": 1.67, "cell's_moment_muB": 2.02, "change_in_the_work_function_eV": -0.58, "atoms_around_the_adatom_A": "Ti 0.00 0.00 0.00; Cu 0.00 0.00 -2.47; Cu 1.27 1.87 -1.26; Cu 1.27 -1.87 -1.26; Cu -1.28 1.87 -1.26; Cu -1.28 -1.87 -1.26; Cu 2.53 0.00 -2.31; Cu -2.54 0.00 -2.32"}, "saddle of the hop in the easiest direction": {"energy_over_the_lowest_site_eV": 0.213, "place": "a long bridge, in the trough", "nearest_neighbours_A": "2 Cu at 2.41, 2 Cu at 2.60", "height_over_the_clean_slab's_outermost_atom_A": 1.2, "most_displaced_atom_of_the_slab": "Cu, by 0.27 Å", "adatom's_Bader_charge_e": 1.05, "adatom's_Hirshfeld_moment_muB": 1.66, "cell's_moment_muB": 1.94, "change_in_the_work_function_eV": -0.52, "adatom's_rough_share_of_the_motion_along_the_path": 0.86, "atoms_around_the_adatom_A": "Ti 0.00 0.00 0.00; Cu 0.00 -2.08 -1.22; Cu 0.00 2.08 -1.22; Cu -1.26 0.00 -2.28; Cu 1.26 0.00 -2.28; Cu -2.49 1.81 -1.16; Cu -2.49 -1.81 -1.16; Cu 2.50 1.81 -1.16; Cu 2.50 -1.81 -1.16; Cu 0.00 1.82 -3.62; Cu 0.00 -1.82 -3.62"}, "saddle of the hop in another direction": {"energy_over_the_lowest_site_eV": 1.492, "place": "a short bridge, on a row", "nearest_neighbours_A": "2 Cu at 2.38", "height_over_the_clean_slab's_outermost_atom_A": 1.81, "most_displaced_atom_of_the_slab": "Cu, by 0.18 Å", "adatom's_Bader_charge_e": 0.85, "adatom's_Hirshfeld_moment_muB": 2.1, "cell's_moment_muB": 2.27, "change_in_the_work_function_eV": -0.86, "adatom's_rough_share_of_the_motion_along_the_path": 0.94, "atoms_around_the_adatom_A": "Ti 0.00 0.00 0.00; Cu -1.42 0.00 -1.91; Cu 1.44 0.00 -1.90; Cu 0.01 -1.78 -2.86; Cu 0.01 1.78 -2.86; Cu -1.27 3.60 -1.80; Cu -1.27 -3.60 -1.79; Cu 1.29 3.60 -1.80; Cu 1.29 -3.61 -1.80; Cu -3.85 0.00 -1.80; Cu 3.87 0.00 -1.80"}, "saddle of the exchange": {"energy_over_the_lowest_site_eV": 0.315, "nearest_neighbours_A": "1 Cu at 2.45, 1 Cu at 2.48, 1 Cu at 2.49, 1 Cu at 2.64, 1 Cu at 2.72, 1 Cu at 2.77", "height_over_the_clean_slab's_outermost_atom_A": 0.72, "most_displaced_atom_of_the_slab": "Cu, by 1.58 Å, with its neighbours 1 Cu at 2.32, 2 Cu at 2.44, 1 Ti at 2.49, 1 Cu at 2.61 Å", "adatom's_Bader_charge_e": 1.14, "adatom's_Hirshfeld_moment_muB": 1.43, "cell's_moment_muB": 1.76, "change_in_the_work_function_eV": -0.26, "adatom's_rough_share_of_the_motion_along_the_path": 0.27, "atoms_around_the_adatom_A": "Ti 0.00 0.00 0.00; Cu 1.28 0.76 -1.94; Cu -1.39 0.76 -1.91; Cu -0.30 -2.47 0.03; Cu -0.06 2.54 -0.73; Cu 2.40 -1.09 -0.69; Cu -2.43 -1.14 -0.69; Cu -0.07 -1.08 -3.02; Cu 2.48 2.49 -0.71; Cu 1.21 -2.92 -1.82; Cu -2.60 2.50 -0.71; Cu -1.39 -2.97 -1.95; Cu -0.06 2.54 -3.15; Cu 2.49 -1.11 -3.12"}, "end of the exchange": {"nearest_neighbours_A": "2 Cu at 2.59, 1 Cu at 2.60, 2 Cu at 2.61, 1 Cu at 2.62, 1 Cu at 2.63, 1 Cu at 2.64", "height_over_the_clean_slab's_outermost_atom_A": 0.22, "most_displaced_atom_of_the_slab": "Cu, by 2.71 Å, with its neighbours 1 Cu at 2.36, 1 Cu at 2.39, 1 Cu at 2.41, 1 Cu at 2.57, 1 Ti at 2.60 Å", "place": "in the place of the atom that it pushed out", "adatom's_Bader_charge_e": 1.26, "adatom's_Hirshfeld_moment_muB": 1.13, "cell's_moment_muB": 1.38, "change_in_the_work_function_eV": -0.17, "atoms_around_the_adatom_A": "Ti 0.00 0.00 0.00; Cu 1.31 -1.78 -1.33; Cu 0.02 0.03 -2.59; Cu -1.63 -1.81 0.91; Cu -1.28 1.84 -1.33; Cu 1.30 1.83 -1.33; Cu -1.29 -1.78 -1.42; Cu -2.62 0.09 -0.19; Cu 2.63 0.02 -0.24; Cu -0.04 -3.51 -0.16; Cu 0.01 3.60 -0.21; Cu -2.55 0.04 -2.62; Cu 2.57 0.02 -2.63"}}, "in_the_other_searches": {"PBEsol": {"lowest site": {"place": "a hollow of the trough", "nearest_neighbours_A": "1 Cu at 2.42, 4 Cu at 2.54", "size_of_the_adatom's_moment_muB": 1.31}, "saddle of the easiest hop": {"place": "a long bridge, in the trough", "nearest_neighbours_A": "2 Cu at 2.36, 2 Cu at 2.54", "size_of_the_adatom's_moment_muB": 1.04}}, "RPBE": {"lowest site": {"place": "a hollow of the trough", "nearest_neighbours_A": "1 Cu at 2.50, 4 Cu at 2.62", "size_of_the_adatom's_moment_muB": 1.56}, "saddle of the easiest hop": {"place": "a long bridge, in the trough", "nearest_neighbours_A": "2 Cu at 2.44, 2 Cu at 2.63", "size_of_the_adatom's_moment_muB": 1.47}}}, "clean_surface": {"work_function_eV": {"r²SCAN+rVV10": 4.48, "PBEsol": 4.52, "RPBE": 4.22}, "top_layer's_d_band_centre_from_the_Fermi_level_eV": {"r²SCAN+rVV10": {"Cu": -2.39}}}, "free_atom": {"moment_muB": {"r²SCAN+rVV10": 4.0, "PBEsol": 4.0, "RPBE": 3.7}, "note": "Each is that method's lowest state, while the real atom has 2 unpaired electrons (by ASE's table)."}, "notes_on_the_results": {"doubts": ["The search met a structure in which the atom has gone beneath the surface, or displaced or reacted with its atoms, and which is 0.28 eV lower in r²SCAN+rVV10, 0.57 eV lower in PBEsol and 0.53 eV lower in RPBE. So any barriers are those of a metastable adatom. In r²SCAN+rVV10 that structure is the exchange's end.", "The separate search in PBEsol and RPBE gave a lower barrier for exchange with a surface atom. Its saddle isn't quite r²SCAN+rVV10's, so the difference may be a missed path's, and not the functional's."]}, "run_times": ["r²SCAN+rVV10 relaxation of a bulk metal in the DFT code (1 atoms): 8 s on 8 vCPUs (AMD EPYC).", "r²SCAN+rVV10 relaxation of a clean slab (84 atoms): 419 s on 16 vCPUs (AMD EPYC).", "search for sites and paths on the learned potential PET-MAD-S v1.6.0 (85 atoms): 169 s on 8 vCPUs (Intel Xeon).", "r²SCAN+rVV10 single points that steer the search in the DFT code, 5 runs (85 atoms): 17 to 31 s each on one H100.", "search for sites and paths on the learned potential PET-OMat-S v1.0.0, corrected to the DFT points so far, 9 runs (85 atoms): 136 to 334 s each on 8 vCPUs (AMD EPYC, Intel Xeon).", "r²SCAN+rVV10 points that settle a minimum, and its search for lower states, in the DFT code, 2 runs (85 atoms): 33 to 65 s each on one H100.", "r²SCAN+rVV10 points that settle a saddle, and its search for lower states, in the DFT code, 4 runs (85 atoms): 51 to 100 s each on one H100.", "r²SCAN+rVV10 single point of a clean slab, with the search for lower states, in the DFT code (84 atoms): 804 s on 16 vCPUs (AMD EPYC).", "r²SCAN+rVV10 states of a free atom in the DFT code (1 atoms): 146 s on 8 vCPUs (AMD EPYC).", "r²SCAN+rVV10 single points for the adatom's vibrations in the DFT code, 3 runs (85 atoms): 42 to 69 s each on one H100.", "PBEsol relaxation of a bulk metal in the DFT code (1 atoms): 7 s on 8 vCPUs (AMD EPYC).", "PBEsol relaxation of a clean slab, 2 runs (84 atoms): 74 to 905 s each on 16 vCPUs (Intel Xeon).", "PBEsol single point of a clean slab, with the search for lower states, in the DFT code (84 atoms): 479 s on 16 vCPUs (AMD EPYC).", "PBEsol states of a free atom in the DFT code (1 atoms): 24 s on 8 vCPUs (AMD EPYC).", "PBEsol points that settle a minimum, and its search for lower states, in the DFT code, 2 runs (85 atoms): 34 to 47 s each on one H100.", "PBEsol points that settle a saddle, and its search for lower states, in the DFT code, 4 runs (85 atoms): 39 to 61 s each on one H100.", "PBEsol single points that steer the search in the DFT code (85 atoms): 22 s on one H100.", "RPBE relaxation of a bulk metal in the DFT code (1 atoms): 6 s on 8 vCPUs (AMD EPYC).", "RPBE relaxation of a clean slab, 2 runs (84 atoms): 24 to 613 s each on 16 vCPUs (Intel Xeon).", "RPBE single point of a clean slab, with the search for lower states, in the DFT code (84 atoms): 561 s on 16 vCPUs (Intel Xeon).", "RPBE states of a free atom in the DFT code (1 atoms): 65 s on 8 vCPUs (AMD EPYC).", "RPBE points that settle a minimum, and its search for lower states, in the DFT code, 2 runs (85 atoms): 36 to 47 s each on one H100.", "RPBE points that settle a saddle, and its search for lower states, in the DFT code, 4 runs (85 atoms): 55 to 73 s each on one H100.", "RPBE single points that steer the search in the DFT code (85 atoms): 17 s on one H100."]}